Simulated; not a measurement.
{"formula": "C9H3FMn2O6", "space_group": "C2/c", "property": "relaxed structure and formation energy", "method": {"name": "r²SCAN+rVV10", "program": "dft", "known_error": "On molecular and organic crystals with hydrogen in our tests, none with a Hubbard U, it put 14 formation energies 0.1 eV per atom below their measured enthalpies, and made volumes 5% too small, on average. Its competing phases and elements may have used any of our builds. Put on one zero, their energies agreed within 0.13 meV per atom in nine of ten, but about one magnetic run in fifty ended in another state."}, "notes": ["The hull is built from a list of measured and predicted phases of these elements, in the same method. Most of those were relaxed by a learned potential and then loosely by DFT, which in a few left the potential's cell as it was.", "In our tests the cohesive energies of 22 transition metals missed by 0.4 eV per atom on average, and a compound carries its elements' errors in proportion.", "An organic compound can lie far above the hull and still keep, since its bonds change only over high barriers.", "The groups are judged by their atoms' distances, and leave out bonds to metals.", "A label such as H1 counts that element's sites, in the structure's order.", "Our list of phases has no other structure of this formula, so none was compared.", "Without a U, the gap in r²SCAN+rVV10 of a compound with moments on an open d shell can be several times too narrow.", "r²SCAN+rVV10 can choose the wrong magnetic order, or give one to a crystal that really has none."], "structure": {"cell": {"a": 10.499, "b": 19.202, "c": 5.183, "beta": 114.97}, "sites": [["Mn", "8f", 0.154, 0.0556, 0.1281], ["H", "4e", 0, 0.5399, 0.25], ["H", "8f", 0.1546, 0.2665, 0.1829], ["C", "4e", 0, 0.5964, 0.25], ["C", "4e", 0, 0.7408, 0.25], ["C", "4e", 0, 0.8186, 0.25], ["C", "8f", 0.0875, 0.2952, 0.9944], ["C", "8f", 0.0911, 0.3676, 0.9902], ["C", "8f", 0.1927, 0.4084, 0.2344], ["O", "8f", 0.0767, 0.1513, 0.979], ["O", "8f", 0.2199, 0.3916, 0.4837], ["O", "8f", 0.2519, 0.0392, 0.8357], ["F", "4e", 0, 0.0131, 0.25]], "relaxed_in": "r²SCAN+rVV10", "before_relaxation": {"source": "a measured one from the Crystallography Open Database", "space_group": "C2/c", "cell": {"a": 10.741, "b": 19.247, "c": 5.212, "beta": 115.58}, "sites": [["Mn", "8f", 0.1518, 0.055, 0.1274], ["H", "4e", 0, 0.5468, 0.25], ["H", "8f", 0.1466, 0.271, 0.1594], ["C", "4e", 0, 0.5962, 0.25], ["C", "4e", 0, 0.7404, 0.25], ["C", "4e", 0, 0.8186, 0.25], ["C", "8f", 0.0888, 0.2957, 0.9923], ["C", "8f", 0.0924, 0.3676, 0.9883], ["C", "8f", 0.1946, 0.4085, 0.2327], ["O", "8f", 0.0768, 0.1516, 0.9761], ["O", "8f", 0.22, 0.3931, 0.4813], ["O", "8f", 0.249, 0.0403, 0.8376], ["F", "4e", 0, 0.0131, 0.25]]}}, "values": {"formation_energy_eV_per_atom": -0.909, "energy_above_hull_meV_per_atom": 166, "cohesive_energy_eV_per_atom": 5.73, "band_gap_eV": 2.08, "gap_is_direct": false, "least_direct_gap_eV": 2.15, "density_g_per_cm3": 2.36, "volume_Å3_per_atom": 11.28, "magnetic_order": "antiferromagnetic", "kind_of_order_is_decided_in_this_method": true, "net_moment_μB_per_formula_unit": 0.0, "covalent_groups_of_non_metals_per_formula_unit": {"C9H3O6": 1}, "dimensions_of_bonding": 3, "is_polar": false, "nearest_neighbours_Å": {"H–C": 1.08, "C–O": 1.24, "C–C": 1.39, "Mn–O": 2.03, "Mn–F": 2.13}, "neighbours": {"Mn": "4 O (1 at 2.03, 2 at 2.14 and 1 at 2.18 Å) and 2 F at 2.13 and 2.35 Å", "H1 and H2": "1 C at 1.08 to 1.09 Å", "C1 and C4": "1 H at 1.08 to 1.09 Å and 2 C at 1.39 Å (C–C–C 120°)", "C2 and C5": "3 C at 1.39 to 1.49 Å", "C3 and C6": "2 O at 1.24 to 1.29 Å (124 to 125° apart) and 1 C at 1.49 Å", "O1 and O2": "1 C at 1.24 to 1.26 Å and 1 Mn at 2.03 to 2.14 Å (C–O–Mn 129 to 140°)", "O3": "1 C at 1.29 Å and 2 Mn at 2.14 and 2.18 Å", "F": "4 Mn (2 at 2.13 and 2 at 2.35 Å)"}, "shortest_distances_of_other_pairs_Å": {"Mn–Mn": 3.36}, "lowest_mixture_of_other_formulas": [{"formula": "MnCO3", "space_group": "R-3c", "share_of_atoms": 0.357, "formation_energy_eV_per_atom": -1.782, "structure_is_from": "the Materials Project"}, {"formula": "C", "share_of_atoms": 0.357}, {"formula": "MnF2·4H2O", "space_group": "Pca2_1", "share_of_atoms": 0.268, "formation_energy_eV_per_atom": -1.44, "structure_is_by_analogy": true}, {"formula": "MnF2", "space_group": "Pbcn", "share_of_atoms": 0.018, "formation_energy_eV_per_atom": -2.91, "structure_is_from": "the Materials Project"}], "energy_above_that_mixture_meV_per_atom": 166}, "measured": ["Measured at 150 K: a = 10.741 Å, b = 19.247 Å, c = 5.212 Å and β = 115.58° (Nadeem et al., Dalton transactions, 2010; COD 7026689). The relaxed volume is 2.5% smaller. In the measured cell, the relaxed fractional coordinates put every atom but H within 0.05 Å of its measured place, and every H within 0.15 Å. A measured place of H is often rough, above all where it was found with X-rays, which hardly see H and put it too near the atom that it is bonded to.", "Measured: volume 11.57 Å³/atom (150 K, diffraction)."], "notes_on_the_results": {"notes": ["DFT reaches this structure both by itself and after a learned potential has taken the relaxation's first steps. No distortion of lower symmetry was looked for, except any that an order of spins or orbitals brings, so the crystal may be unstable against one.", "Through its 4 O and 2 F, Mn shares edges with 3 Mn, and corners with 2 Mn (Mn–F–Mn 112 to 135°). That count leaves out C.", "The formation energy is relative to antiferromagnetic δ-Mn (lower in r²SCAN+rVV10 than its usual form), H₂ molecules, graphite, O₂ molecules and F₂ molecules.", "The MnF₂ in the mixture lies 3 meV per atom below its usual form, which is in space group P4_2/mnm (COD 9007535).", "The band gap is indirect, from the zone-boundary point k = (0.5, 0.5, 0) to Γ. The least direct gap lies at a point near k = (0.15, 0.54, 0.02). Here k is in the reciprocal axes of the conventional cell."]}, "run_times": {"relaxation_and_ground_state": ["The learned potential PET-OMat, first guess at the structure, which DFT may not use (42 atoms): 16 s on 4 vCPUs (Intel Xeon).", "r²SCAN+rVV10 single point, 19 runs (spin-polarised): from 10 s (42 atoms, 20 k-points, light settings) to 39 s (42 atoms, 80 k-points) on 16 vCPUs (AMD EPYC), summing to 5.8 min.", "r²SCAN+rVV10 relaxation, 3 runs (42 atoms, spin-polarised): from 15 s (20 k-points, 2 steps) to 38 s (20 k-points, 10 steps) on 16 vCPUs (AMD EPYC), summing to 74 s.", "r²SCAN+rVV10 single point with band energies, 3 runs (42 atoms, 80 k-points, spin-polarised): from 36 s (bands at 15 k-points) to 78 s (bands at 111 k-points) on 16 vCPUs (AMD EPYC), summing to 2.9 min.", "Together these used 2.7 vCPU-hours."]}}